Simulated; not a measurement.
{"formula": "Sr2YCu2GaO7", "space_group": "Ima2", "property": "lattice thermal conductivity", "of": {"temperature_K": 600}, "method": {"name": "the phonons' Boltzmann equation with three-phonon, four-phonon and isotope scattering but none by spins, and wave-like tunnelling between branches, on forces from r²SCAN", "program": "The DFT code, phono3py 4.13 and FourPhonon 1.3, with our own scripts for the force constants", "known_error": "In our test of r²SCAN near 300 K on 7 crystals with such strongly damped phonons, it was typically a factor of 1.4 from the measured value, and mostly too low. None of those was a metal or a magnet, or held hydrogen."}, "notes": ["The crystal is taken as perfectly ordered, and any mixing of its elements on one kind of site, as in a solid solution, would usually lower the conductivity, and greatly if their masses differ widely.", "The conductivity is a mean over directions, for the perfect lattice as it is at 0 K, whether or not that survives to this temperature.", "The force constants were fitted to the forces in 70 randomly displaced supercells, with Born charges found by perturbation theory with PBEsol+U, on the crystal as relaxed in that, with a U of 7 eV on Cu.", "The forces are those of the antiferromagnetic state that was calculated, at 0 K. Heat that the spins carry is left out, and so is their scattering of phonons. That scattering would lower the lattice's part, above all where the spins are disordered. In our test at 300 K, MnF₂, MnO and MnTe, and NiO and Fe₂O₃ with a U, came out at 0.7 to 1.4 times their measured conductivities, but Cr₂O₃ at 3.4 times.", "The strongest bonds set the cubic forces' share, which says little of a loosely held atom.", "The carriers' medians are weighted by the heat that each mode carries, and that of the free path needn't be the product of the other two. These medians follow whichever modes still carry the heat, so more scattering can raise them.", "Branches are counted from the lowest at each wavevector.", "The phonons' mesh has 294 wavevectors, and a listed mode's share of the heat is that of all its equivalent wavevectors together. The modes nearest Γ also stand for the longer waves that the mesh misses, so their shares, and those of the lowest frequencies, depend on the mesh. The four-phonon rates are sampled at random, so the lifetime and share of a mode that is scattered mostly that way can be far off.", "Tunnelling between branches is in the conductivity, and is left out of the shares of the heat and of the medians.", "The heat capacity and the diffusivity too are the vibrations' alone.", "Wavevectors q are in the reciprocal axes of the conventional cell. After ≡ comes the shortest equivalent one.", "The remaining notes are on the crystal's structure and ground state.", "r²SCAN can choose the wrong magnetic order, or give one to a crystal that really has none."], "caution": "Some of these results are doubtful; see the notes after them.", "values": {"conductivity_W_per_m_K": 1.8, "conductivity_by_axis_W_per_m_K": {"a": 1.3, "b": 1.9, "c": 2.2}, "isotopically_pure_conductivity_W_per_m_K": 1.8, "conductivity_in_100_nm_grains_W_per_m_K": 1.7, "conductivity_by_axis_within_one_100_nm_grain_W_per_m_K": {"a": 1.2, "b": 1.9, "c": 2.1}, "frequency_below_which_heat_is_carried_in_100_nm_grains_cm-1": {"50%": 79, "90%": 501}, "percent_of_heat_by_the_lowest_three_branches_in_100_nm_grains": 47, "lattice_thermal_diffusivity_mm2_per_s": 0.6, "isochoric_heat_capacity_MJ_per_m3_K": 3.04, "heat_carriers": {"median_free_path_nm": 3.8, "median_speed_km_per_s": 2.5, "median_lifetime_ps": 1.8, "percent_of_heat_capacity_that_carries_half_the_heat": 1.5}, "frequency_below_which_heat_is_carried_cm-1": {"50%": 72, "90%": 486}, "percent_of_heat_by_frequency_cm-1": {"0 to 100": 61, "100 to 200": 13, "200 to 300": 10, "300 to 400": 3, "400 to 500": 3, "500 to 600": 7, "over 600": 2}, "percent_of_heat_by_branch": {"1": 18, "2": 21, "3": 13, "4": 3, "5": 5, "6": 1, "7 to 78": 39}, "modes_that_carry_the_most_heat": [{"branch": 3, "at": "q = (1/3, 0, 0)", "equivalent_wavevectors": 2, "frequency_cm-1": 27, "speed_km_per_s": 5.5, "lifetime_ps": 14, "percent_of_heat": 3.1}, {"branch": 2, "at": "q = (1/3, 0, 0)", "equivalent_wavevectors": 2, "frequency_cm-1": 15, "speed_km_per_s": 3.1, "lifetime_ps": 29, "percent_of_heat": 2.0}, {"branch": 3, "at": "q = (1/3, 0, 1/7)", "equivalent_wavevectors": 4, "frequency_cm-1": 60, "speed_km_per_s": 4.9, "lifetime_ps": 3.1, "percent_of_heat": 2.0}, {"branch": 2, "at": "q = (1/3, 0, 1/7)", "equivalent_wavevectors": 4, "frequency_cm-1": 34, "speed_km_per_s": 3.3, "lifetime_ps": 6.6, "percent_of_heat": 2.0}, {"branch": 2, "at": "q = (1/3, 1/7, 0)", "equivalent_wavevectors": 4, "frequency_cm-1": 34, "speed_km_per_s": 3.3, "lifetime_ps": 6.6, "percent_of_heat": 2.0}, {"branch": 1, "at": "q = (1/3, 0, 0)", "equivalent_wavevectors": 2, "frequency_cm-1": 14, "speed_km_per_s": 2.9, "lifetime_ps": 32, "percent_of_heat": 1.9}, {"branch": 2, "at": "q = (1/3, 1/7, 1/7)", "equivalent_wavevectors": 8, "frequency_cm-1": 45, "speed_km_per_s": 2.8, "lifetime_ps": 5.2, "percent_of_heat": 1.9}, {"branch": 2, "at": "q = (0, 1/7, 0)", "equivalent_wavevectors": 2, "frequency_cm-1": 31, "speed_km_per_s": 3.4, "lifetime_ps": 8.8, "percent_of_heat": 1.7}], "heat_capacity_weighted_anharmonic_linewidth_percent_of_frequency": 6.9, "cubic_forces_at_classical_thermal_displacements_percent_of_harmonic": 26, "four_phonon_percent_of_heat_carrying_phonons_scattering": 15, "tunnelling_percent_of_conductivity": 40}, "structure": {"cell": {"a": 22.901, "b": 5.462, "c": 5.369}, "sites": [["Sr", "8c", 0.1508, 0.0151, 0], ["Y", "4a", 0, 0, 0.0025], ["Cu", "8c", 0.0713, 0.5007, 0.0029], ["Ga", "4b", 0.25, 0.5699, 0.96], ["O", "4b", 0.25, 0.617, 0.6096], ["O", "8c", 0.062, 0.2466, 0.2497], ["O", "8c", 0.0644, 0.7474, 0.2556], ["O", "8c", 0.176, 0.0416, 0.5241]], "relaxed_in": "r²SCAN", "starting_structure": "a calculated one from the Materials Project"}, "ground_state": {"method": "r²SCAN", "program": "dft", "energy_above_hull_meV_per_atom": 0, "magnetic_order": "antiferromagnetic"}, "notes_on_the_results": {"notes": ["The conductivity would be 12% higher without four-phonon scattering, and unchanged in the relaxation-time approximation.", "Our own correction for the longest sound waves, which phono3py's mesh samples poorly, gives 6% of the conductivity.", "The grains' walls are taken to scatter every phonon. The conductivity in grains includes 0.74 W/(m K) of tunnelling, which was calculated again with the walls' scattering added to the modes' widths. The values by axis within one grain include tunnelling.", "Tunnelling isn't calculated again for the mean values without four-phonon scattering and with one isotope of each element, but is held at 0.74 W/(m K).", "By the fitted force constants, the lowest optical mode at Γ is 78 cm⁻¹, moving the atoms mostly along c, with 81% of its kinetic energy on Sr and 13% on Cu; and the lowest mode of the waves that double the cell, at the zone-boundary point q = (0, 0, 1) ≡ (1, 0, 0), is 38 cm⁻¹, moving the atoms mostly along c, with 32% of its kinetic energy on Cu, 27% on Y, 25% on Sr and 17% on O. Under 40 cm⁻¹ the fit can be off by tens of cm⁻¹, and can hide a weak instability. A mode can be low because its atoms are heavy, so these shares needn't show which atom is held most loosely.", "At 600 K its phonons are strongly damped. Heat then also shifts their frequencies, which is left out, and can change the value by a third or more.", "A separate calculation of its harmonic spectrum, by frozen waves, found no imaginary mode at its own wavevectors.", "The remaining notes are on the crystal's structure and ground state.", "Without a U, the gap in r²SCAN of a compound with moments on an open d shell can be several times too narrow."]}, "run_times": {"this_property": ["Drawing of randomly displaced supercells: 2 s on 4 vCPUs (AMD EPYC).", "r²SCAN single point, 74 runs (spin-polarised): from 25 s (78 atoms, 6 k-points) to 4.3 min (130 atoms, 20 k-points) on 16 vCPUs, summing to 93 min.", "PBEsol+U single point, 2 runs (26 atoms, 25 k-points, spin-polarised): 37 to 47 s each on 4 vCPUs (AMD EPYC).", "PBEsol+U single point (26 atoms, 147 k-points, spin-polarised): 43 s on 16 vCPUs (AMD EPYC).", "PBEsol+U search for the lowest filling of the orbitals (26 atoms, 9 k-points, spin-polarised, light settings): 28 s on 4 vCPUs (AMD EPYC).", "PBEsol+U relaxation (26 atoms, 25 k-points, spin-polarised, 8 steps): 57 s on 16 vCPUs (AMD EPYC).", "PBEsol+U single point with band energies, 3 runs (26 atoms, 147 k-points, spin-polarised): from 69 s (bands at 15 k-points) to 2.2 min (bands at 155 k-points) on 16 vCPUs (AMD EPYC), summing to 4.8 min.", "PBEsol+U DFPT permittivity and Born charges with their ground state (26 atoms, 64 k-points, further k-points of its own for the field's response, spin-polarised): 3.6 min on 16 vCPUs (AMD EPYC).", "phono3py and FourPhonon, phonon Boltzmann transport with three-phonon scattering and randomly sampled four-phonon processes, after a fit of force constants to given forces (26 atoms, 294 three-phonon q-points): 12 min on 16 vCPUs (AMD EPYC).", "Together these used 31 vCPU-hours."]}}